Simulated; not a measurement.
{"formula": "LaZnGeBr", "space_group": "R-3m", "property": "Bader charges", "method": {"name": "r²SCAN+rVV10, with Bader's analysis of the density", "program": "our DFT code", "known_error": "In our tests on over 100 crystals, our DFT code's and VASP's mean charges of an element differed by 0.01 e in the median, and by about 0.3 e at most, in perchlorates, where our DFT code's match a calculation with all the electrons."}, "notes": ["A Bader charge is not an oxidation state: in a salt it's usually smaller, and in an alloy it also counts how the atoms share the space.", "Our own script averages the atoms' charges, and gives any maximum of the density on a bond between two like atoms of a non-metal or metalloid to those atoms."], "caution": "The crystal's structure or ground state is in some doubt; see the notes after the results.", "structure": {"cell": {"a": 4.293, "c": 40.071}, "sites": [["La", "6c", 0, 0, 0.0828], ["Zn", "6c", 0, 0, 0.3091], ["Ge", "6c", 0, 0, 0.3741], ["Br", "6c", 0, 0, 0.2044]], "relaxed_in": "r²SCAN+rVV10", "starting_structure": "a calculated one from the Alexandria database"}, "values": {"mean_charges_e": {"La": 1.66, "Zn": 0.22, "Ge": -1.15, "Br": -0.73}, "mean_basin_volumes_Å3": {"La": 22.8, "Zn": 17.1, "Ge": 26.8, "Br": 39.3}}, "ground_state": {"method": "r²SCAN+rVV10", "program": "our DFT code", "energy_above_hull_meV_per_atom": 53, "magnetic_order": "none"}, "notes_on_the_results": {"notes": ["The remaining notes are on the crystal's structure and ground state.", "At its size, the gap in r²SCAN+rVV10 is typically 20 to 40% too narrow, by our tests, and can be under half the real one."]}, "run_times": {"this_property": ["Our DFT code, r²SCAN+rVV10 single point with Bader charges (8 atoms, 196 k-points): 33 s on 4 vCPUs (Intel Xeon)."]}}